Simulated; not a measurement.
{"formula": "C18H12F2O6", "space_group": "P2_1/c", "property": "band gap", "method": {"name": "HSE06, without phonons or spin–orbit coupling, but for the values that name the coupling", "program": "dft", "known_error": "In our tests on crystals of molecules or rare-gas atoms, HSE06's gap was 2 to 4.6 eV narrower than our G₀W₀'s and 3.8 narrower than one measured band gap, though 0.3 above one edge of absorption."}, "notes": ["Coordinates of k are in the reciprocal axes of the conventional cell."], "structure": {"cell": {"a": 14.035, "b": 3.866, "c": 13.812, "beta": 99.56}, "sites": [["C", "4e", 0.017, 0.0663, 0.4673], ["C", "4e", 0.0525, 0.2301, 0.3862], ["C", "4e", 0.1676, 0.1422, 0.2852], ["C", "4e", 0.246, 0.5892, 0.6067], ["C", "4e", 0.2918, 0.0397, 0.196], ["C", "4e", 0.2892, 0.5403, 0.5243], ["C", "4e", 0.3796, 0.2102, 0.2064], ["C", "4e", 0.3764, 0.1335, 0.035], ["C", "4e", 0.4235, 0.2434, 0.6242], ["H", "4e", -0.002, 0.2195, 0.3201], ["H", "4e", 0.0724, 0.0013, 0.9029], ["H", "4e", 0.1789, 0.7315, 0.6021], ["H", "4e", 0.2571, 0.6418, 0.4534], ["H", "4e", 0.4123, 0.1899, 0.7774], ["H", "4e", 0.4917, 0.1099, 0.6282], ["O", "4e", 0.1255, 0.1612, 0.7252], ["O", "4e", 0.1384, 0.0458, 0.3685], ["O", "4e", 0.2517, 0.5165, 0.7815], ["F", "4e", 0.4173, 0.1858, 0.9542]], "relaxed_in": "r²SCAN+rVV10", "starting_structure": "a measured one from the Crystallography Open Database"}, "values": {"band_gap_eV": 4.96, "gap_type": "direct", "valence_top_at": "zone-boundary point k = (0.5, 0, 0)", "conduction_bottom_at": "zone-boundary point k = (0.5, 0, 0)", "least_direct_gap_eV": 4.96, "band_gap_with_spin_orbit_eV": 4.96}, "ground_state": {"method": "r²SCAN+rVV10", "program": "dft", "energy_above_hull_meV_per_atom": 331, "band_gap_eV": 4.06, "magnetic_order": "none"}, "notes_on_the_results": {"notes": ["Spin–orbit coupling doesn't change the gap in r²SCAN on this structure, and so is taken not to change HSE06's.", "The remaining notes are on the crystal's structure and ground state.", "Its volume ends 6% smaller than in the measured structure from which it began. The calculation leaves out thermal and zero-point expansion."]}, "run_times": {"this_property": ["HSE06 single point with band energies (76 atoms, 15 k-points, bands at 8 k-points): 57 s on 32 vCPUs (Intel Xeon).", "r²SCAN single point, 2 runs (76 atoms): 5 s (18 k-points) and 31 s (60 k-points) on 16 vCPUs.", "r²SCAN single point with band energies, 2 runs (76 atoms, 18 k-points): 6 s (bands at 5 k-points) and 17 s (bands at 39 k-points) on 16 vCPUs (AMD EPYC).", "r²SCAN+SOC single point with band energies (76 atoms, 18 k-points, with a search for the band edges over many further k-points): 60 s on 16 vCPUs (Intel Xeon).", "Together these used 62 vCPU-minutes.", "Of these, the runs added for a study of the band edges with spin–orbit coupling (methods run: r²SCAN, r²SCAN+SOC) used 32 vCPU-minutes.", "A calculation may also rest on runs that weren't added for it."]}}